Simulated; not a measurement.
{"property": "capture of carriers at a defect's level", "host": "hexagonal La₂O₃", "formula": "La2O3", "space_group": "P-3m1", "defect": "C on a site of La", "symbol": "C_La", "level": "(+2/+1)", "series": ["Capture at the levels of C_La in hexagonal La₂O₃", "Capture at the (+2/+1) level of C_La in hexagonal La₂O₃, alone and with a neighbouring defect", "Capture at the (+2/+1) level of defects on a site of La in hexagonal La₂O₃", "Capture at the (+2/+1) level of C on a cation's site, in several hosts"], "method": "Every value is calculated by DFT, and not measured, in our plane-wave PAW DFT code. Each is under its method's name: the screened hybrid HSE06; DD-r²SCAN, which is r²SCAN with a share of 1/ε∞ = 0.225 of unscreened exact exchange; the middle-range hybrid HISS; or plain r²SCAN, whose gap is too narrow. The cell has 120 sites, on r²SCAN's lattice, with one mean-value k-point and smooth cutoffs centred on 510 eV (HSE06 and HISS) and 540 eV (DD-r²SCAN and r²SCAN). Each charge's start came from a search of many sites, shapes and spins in r²SCAN and HSE06, on an earlier build. HSE06 relaxed those starts. To find two states that a downhill path joins, one charge's structure is then given the other charge and relaxed. Each method relaxed both states at those spins, and followed each along the line through the minima, with closed shells kept unpolarised. Lower electronic states were searched for at both minima's structures, and not at the other points. The points take a looser SCF tolerance than the default, which moved a test's energy by under 0.2 meV. Where the carrier leaves its orbital on the defect, the difference of the two curves is extended as a straight line. Levels have Kumagai and Oba's correction (Phys. Rev. B 89, 195205), and count from that method's own band edges. The ions beyond the cell are added, as a second vibration that a point charge displaces, to the relaxation energies, Huang–Rhys factors, light, barriers and cross-sections. Cross-sections follow Alkauskas, Yan and Van de Walle (Phys. Rev. B 90, 075202), on each method's anharmonic curves. All take HSE06's electron–phonon coupling with the bands within 26 meV of the edge, uncorrected for the cell's charge, and a point charge's Sommerfeld factor at HSE06's harmonic mean mass. That analysis is by our own code. There is no spin–orbit coupling, dispersion term, vibrational entropy or narrowing of the gap by vibrations.", "lab_check": {"result": "This kind missed most of the marks that were set before it was compared with measurements. Only its levels passed. The figures are HSE06's, mostly for Si, Ge and GaN, and no gate oxide or silicon nitride was checked.", "levels": "Passed in HSE06 and DD-r²SCAN, and missed in the other two. 55 of 57 were found, and missed by 0.13 eV on average (10% of the gap), and by up to 0.67. DD-r²SCAN's missed by 0.13, HISS's by 0.18 and r²SCAN's by 0.28. Differences within a host missed by 0.14 eV, which is 90% of their mean size, though those over 0.2 eV had the right sign in 93% of pairs. The only three in oxides (Ga₂O₃ and ZnO) were all about 0.4 eV too shallow (34 to 71% of their depth). HSE06's gaps of GaN and AlN are 8% too narrow, and the other hybrids' 5 to 16% too wide. Oxides' gaps may be further off.", "relaxation_energies": "Missed. 20 were too large by 0.17 eV on average (53% of the measured mean), as an offset and not a factor, and the other hybrids' were larger still. In GaN about 0.07 eV of that comes from how the measured ones are defined. Changes within a host were good to 28%, and those over 0.1 eV had the right sign in 96% of pairs. Ten phonon energies were 37% too low, largely as they leave out the ions beyond the cell.", "light": "Missed. All 16 energies were too low, by 0.45 eV on average (17%; DD-r²SCAN's missed by 12% and HISS's by 11%) and by up to 1.3 in ZnO, though changes over 0.2 eV within a host all had the right sign. Ten widths in GaN were within 11% on average, but their order was unreliable.", "cross_sections": "Missed badly. 30 of 44 got a value. The 16 that release under three times their relaxation energy were off by a median factor of 10, and by up to 10⁵. The other 14 were off by a median factor of about 6,000, and by up to 10¹⁰ or more, nearly all too low, as were all 7 at attractive centres.", "barriers": "Missed. The cross-sections' own had a value for only 11, which missed by 0.02 eV on average, or as much as their size. Of the 16 classical barriers on the curves, 8 were under 0.1 eV, and the rest were 0.12 to 2.3 eV. So a high barrier or a small cross-section here doesn't show that the real capture is slow."}, "known_error": "A random sample, of 69 levels of 25 defects, was repeated in HSE06 in a cell about twice as large, at one k-point. In gaps over 2 eV the levels moved by 0.3% of the gap on average, the relaxation energies by 1.5% of their mean and the barriers by 5% of theirs. In narrower gaps those were 1.3%, 7% and 27%, the last mostly in a few cases. Cross-sections typically moved under twofold, but at worst by over 10⁵ (in Ge). By the later, fuller set of those repeats, about one in nine distances between the minima, and one in seven Huang–Rhys factors, moved by 10% or more. Searching 26 crossings in all coordinates changed their barriers by about 20% of their mean, and lowered 5 by over 0.1 eV. In a small cell, VASP's HSE06 repeated 172 sums of the two relaxation energies to 0.3% of their mean in the wider gaps, and to 0.5% in the narrower. In one more it ended in another electronic state, and was 55% higher. A barrier that rests on an extended curve is rough. Searching 61 defects again, with three times the random moves, found a lower state at 7 of their 183 stable charges (4%).", "definitions": "Q is the mass-weighted distance along the straight line from the higher charge's minimum (x = 0) to the lower's (x = 1). A charge's relaxation energy is its energy at the other's structure above its own minimum. Its phonon energy is from the cell's curvature along Q about that minimum, and its Huang–Rhys factor counts the phonons in its relaxation. A barrier on the curves is the least classical energy at which the two states meet, with the carrier at its band's edge. Tunnelling or a crossing off the line can make a real activation energy far lower, and a repulsive centre's field adds to it. Marcus's is (released − λ)²/4λ, for the mean relaxation energy λ, where the two are within twofold. A capture is inverted if it releases more than the final charge's relaxation energy. Light's energies are vertical ones, between the level and that band's edge. They're given where they lie in the gap and both charges keep the carrier on the defect, and don't show that it glows. A width is at half height, for a Gaussian. It takes one vibration along the line for all those in the cell, and so is narrower than they would give wherever soft and stiff ones both take part. A cross-section is for direct capture by many phonons alone, into one final structure, and is the coefficient over √(3kT/m), with the density-of-states mass. It leaves out capture through excited or hydrogen-like states, other vibrations, Auger capture and light, so a real one can be far larger. The carrier is taken to be in its band, though many oxides trap holes by themselves. A host's atom between the sites, with an empty site beside it, has sometimes just swung aside by about 1 Å, with its bonds whole. A small v is a vacancy.", "notes_with_values_in_HSE06_unless_they_name_another_method": ["In this host HSE06 traps a hole with no defect, about 0.29 eV from its band's edge. So a defect binds one only by as much as its level is deeper than that.", "Some of these results are doubtful; see the notes after them."], "band_gap_eV": {"HSE06": 5.24, "DD-r²SCAN": 6.03, "HISS": 5.89, "r²SCAN": 4.23}, "level_above_valence_band_eV": {"HSE06": 0.64, "DD-r²SCAN": 1.09, "HISS": 1.07, "r²SCAN": 0.02}, "distance_between_the_minima_u½Å": {"HSE06": 4.02, "DD-r²SCAN": 4.01, "HISS": 4.1, "r²SCAN": 3.54}, "longest_move_of_an_atom_Å": {"HSE06": 0.27, "DD-r²SCAN": 0.27, "HISS": 0.26, "r²SCAN": 0.25}, "part_of_each_relaxation_energy_from_ions_beyond_the_cell_eV": 0.31, "states": [{"charge": 2, "net_spin_μB": 1, "structure_in_HSE06": "One C lies 0.86 Å from a 7-fold site of La, with 3 O at 1.29 Å. One O lies between the sites, with 4 La at 2.33 to 2.51 Å, 3 O at 2.33 to 2.87 Å and 1 C at 2.91 Å. One O lies between the sites, with 1 C at 1.29 Å, 2 O at 2.24 Å and 3 La at 2.62 to 3.11 Å. A 4-fold site of O is empty, 2.39 Å from the C, 4.00 Å from the O and 1.14 Å from the O. A 4-fold site of O is empty, 1.60 Å from the C, 1.34 Å from the O and 1.91 Å from the O. The two empty sites are 2.89 Å apart.", "relaxation_is_a_rough_one_from_an_extended_curve_in": "HSE06, DD-r²SCAN and r²SCAN", "relaxation_energy_eV": {"HSE06": 1.08, "DD-r²SCAN": 1.18, "HISS": 1.22, "r²SCAN": 1.0}, "phonon_energy_meV": {"HSE06": 22, "DD-r²SCAN": 22, "HISS": 22, "r²SCAN": 18}, "Huang_Rhys_factor": {"HSE06": 40.0, "DD-r²SCAN": 44.0, "HISS": 47.0, "r²SCAN": 42.0}}, {"charge": 1, "net_spin_μB": 0, "structure_in_HSE06": "One C lies 0.81 Å from a 7-fold site of La, with 3 O at 1.29 Å. One O lies between the sites, with 4 La at 2.32 to 2.52 Å, 1 C at 2.82 Å and 3 O at 2.85 to 2.86 Å. One O lies between the sites, with 1 C at 1.29 Å, 2 O at 2.24 Å and 3 La at 2.67 to 3.03 Å. A 4-fold site of O is empty, 2.30 Å from the C, 3.75 Å from the O and 1.02 Å from the O. A 4-fold site of O is empty, 1.64 Å from the C, 1.18 Å from the O and 2.05 Å from the O. The two empty sites are 2.89 Å apart.", "relaxation_energy_eV": {"HSE06": 1.52, "DD-r²SCAN": 1.48, "HISS": 1.46, "r²SCAN": 1.23}, "phonon_energy_meV": {"HSE06": 25, "DD-r²SCAN": 24, "HISS": 24, "r²SCAN": 24}, "Huang_Rhys_factor": {"HSE06": 54.0, "DD-r²SCAN": 53.0, "HISS": 53.0, "r²SCAN": 43.0}}], "electron_capture": {"reaction": "C_La(+2) + e⁻ → C_La(+1)", "centre": "attractive", "energy_released_eV": {"HSE06": 4.6, "DD-r²SCAN": 4.94, "HISS": 4.82, "r²SCAN": 4.21}, "Marcus's_barrier_eV": {"HSE06": 2.09, "DD-r²SCAN": 2.46, "HISS": 2.27, "r²SCAN": 2.15}, "emitted_light_eV": {"HSE06": 3.07, "DD-r²SCAN": 3.46, "HISS": 3.37, "r²SCAN": 2.98}, "its_width_at_0_K_eV": {"HSE06": 0.56, "DD-r²SCAN": 0.54, "HISS": 0.53, "r²SCAN": 0.54}, "doubts_on_the_cross_section": "In HSE06 the capture releases over three times its relaxation energy, where one vibration gives far too little, and other routes usually take over. An attractive centre often captures much faster through its hydrogen-like states.", "direct_multiphonon_cross_section_at_300_K_cm²": {"HSE06": "under 1e-24", "DD-r²SCAN": "under 1e-24", "HISS": "under 1e-24", "r²SCAN": "under 1e-24"}, "in_HSE06": {"coupling_eV_per_u½Å": 0.008, "coupling_taken_at": "C_La(+2)", "Sommerfeld_factor_at_300_K": 13.0}}, "hole_capture": {"reaction": "C_La(+1) + h⁺ → C_La(+2)", "centre": "repulsive", "energy_released_eV": {"HSE06": 0.64, "DD-r²SCAN": 1.09, "HISS": 1.07, "r²SCAN": 0.02}, "barrier_rests_on_an_extended_curve_in": "HSE06, DD-r²SCAN and r²SCAN", "barrier_on_the_curves_eV": {"HSE06": 0.06, "DD-r²SCAN": 0.0, "HISS": 0.01}, "Marcus's_barrier_eV": {"HSE06": 0.08, "DD-r²SCAN": 0.01, "HISS": 0.01, "r²SCAN": 0.27}, "absorbed_light_that_frees_the_carrier_eV": {"HSE06": 2.17, "DD-r²SCAN": 2.57, "HISS": 2.53, "r²SCAN": 1.25}, "direct_multiphonon_cross_section_at_300_K_cm²": {"HSE06": 2.5e-17, "DD-r²SCAN": 1.8e-16, "HISS": 1.6e-16, "r²SCAN": 7.9e-21}, "its_range_among_the_hybrids_in_decades": 0.9, "in_HSE06": {"coupling_eV_per_u½Å": 0.013, "coupling_taken_at": "C_La(+2)", "Sommerfeld_factor_at_300_K": 0.02, "coefficient_at_300_K_cm³_per_s": 2e-10, "cross_section_cm²": {"150 K": 4.2e-18, "450 K": 5.6e-17}, "its_activation_energy_near_300_K_eV": 0.06}}, "agreement_between_methods": {"the_level_lies": {"in the gap's lower half": "HSE06, DD-r²SCAN, HISS and r²SCAN"}, "the_lower_barrier_on_the_curves_is": {"the hole's": "HSE06, DD-r²SCAN, HISS and r²SCAN"}, "the_electron's_capture_is": {"inverted": "HSE06, DD-r²SCAN, HISS and r²SCAN"}, "the_hole's_capture_is": {"not inverted": "HSE06, DD-r²SCAN, HISS and r²SCAN"}, "range_of_λ_among_the_hybrids_as_percent_of_its_mean": 3}, "atoms_in_HSE06": {"orbital_that_takes_the_carrier": "By Löwdin's projections at x = 0.5 and one k-point, which can make like atoms differ, it has 56% on O5 (mostly p) and 20% on O1 (mostly p), and 6% on the half of the atoms that is furthest from the defect.", "bonds_and_near_distances_that_change_most_Å_from_+2_to_+1": ["O1–O5 2.33 → 2.85", "La7–O5 2.735 → 2.521", "La9–O5 2.723 → 2.526", "La8–O5 2.723 → 2.527", "La5–O1 2.511 → 2.318", "La6–O5 2.789 → 2.931", "O8–La10 2.928 → 2.796"], "columns": "atom | place at x = 0, in Å from the defect's middle | move to x = 1, in Å | moments at x = 0 and 1, in μB | Bader charges likewise", "about_those_places": "The cell is periodic, and some of these atoms lie nearer to each other, or to the defect's middle, by their images in the next cell than by these places."}, "curves_in_HSE06": {"columns": "x | Q in u½Å | the cell's energy in eV above its own minimum, of C_La(+2) | of C_La(+1). Brackets mark a point that the curve leaves out, as one charge's electrons are changing their state there or before it, and a dash one that wasn't obtained.", "points": ["-1.33 | -5.34 | 2.649 | (7.678)", "-1.05 | -4.21 | 1.455 | 5.909", "-0.74 | -2.98 | 0.645 | 4.062", "-0.40 | -1.62 | 0.169 | 2.496", "0.00 | 0.00 | 0.000 | 1.215", "0.25 | 1.01 | 0.055 | 0.672", "0.50 | 2.01 | 0.210 | 0.295", "0.75 | 3.02 | 0.441 | 0.074", "1.00 | 4.02 | (0.645) | 0.000", "1.35 | 5.41 | (0.791) | 0.140", "1.71 | 6.89 | – | 0.605", "2.08 | 8.36 | – | 1.409", "2.46 | 9.87 | – | 2.612"]}, "host_crystal": {"primitive_cell_Å": ["3.9352 0.0000 0.0000", "-1.9676 3.4080 0.0000", "0.0000 0.0000 6.1270"], "supercell_matrix": [[2, 4, 0], [2, -2, 0], [-1, -2, -2]], "nearest_image_Å": 13.6, "means_over_directions_in_r²SCAN": {"optical_permittivity": 4.45, "static_permittivity": 26.2, "mean_longitudinal_optical_phonon_meV": 64}, "masses_of_one_band_and_valley_in_HSE06": {"electron": {"density_of_states": 1.0, "harmonic_mean": 1.0}, "hole": {"density_of_states": 2.3, "harmonic_mean": 1.9}}}, "notes_on_the_results": {"notes_with_values_in_HSE06_unless_they_name_another_method": ["The search for starts, in HSE06 or r²SCAN, met a state well under its own lowest C_La(+2), at this charge or another, in which the host had rearranged further or another defect had formed. That state wasn't taken as a start.", "With no defect, this host traps two holes in HSE06 as an O–O bond, and this level is little deeper than that, if at all. "]}, "run_times": ["HSE06 relaxation and search for lower electronic states in our DFT code, 3 runs (120 atoms): 21 to 33 s each on one H100.", "HSE06 in our DFT code: both charges' relaxations, the points of both curves, and the searches for lower electronic states (120 atoms): 177 s on one H100.", "HSE06 relaxation of the perfect supercell, and band edges in the primitive cell, in our DFT code (120 atoms): 19 s on one H200.", "HSE06 electron–phonon couplings with the band edges in our DFT code (120 atoms): 138 s on one H100.", "DD-r²SCAN in our DFT code: both charges' relaxations, the points of both curves, and the searches for lower electronic states (120 atoms): 287 s on one H100.", "DD-r²SCAN relaxation of the perfect supercell, and band edges in the primitive cell, in our DFT code (120 atoms): 19 s on one H200.", "HISS in our DFT code: both charges' relaxations, the points of both curves, and the searches for lower electronic states (120 atoms): 283 s on one H100.", "HISS relaxation of the perfect supercell, and band edges in the primitive cell, in our DFT code (120 atoms): 31 s on one H200.", "r²SCAN in our DFT code: both charges' relaxations, the points of both curves, and the searches for lower electronic states (120 atoms): 847 s on 32 vCPUs (AMD EPYC 9755).", "r²SCAN relaxation of the perfect supercell, and band edges in the primitive cell, in our DFT code (120 atoms): 18 s on 32 vCPUs (AMD EPYC)."]}